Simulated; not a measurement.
{"step": "MoO(NH)Cl3* → MoO(NH)Cl2* + Cl*", "face": "β-Mo₂N(001)", "about": "Part of a network of reactions for the thermal atomic layer deposition of Mo2N on itself. The slab was cut from the crystal at rev-vdW-DF2's lattice (a = 4.244, c = 7.987 Å), and is 10.3 Å thick, with its lowest 67% of atoms held and Mo and N outermost. In rev-vdW-DF2 it had the lowest surface energy of 12 endings with the film's own formula, of 8 low-index faces that aren't polar, each in its smallest cell. In rev-vdW-DF2's tests of this slab with Cl, CO and an adatom, a finer k-mesh than the energies' moved an energy of adsorption by up to 0.03 eV (1.3%), a wider cell (where the site was the same) by 0.01 eV (0.4%), and more held layers by 0.01 eV (0.6%), where the percentages are of those energies' mean size. In rev-vdW-DF2 3.5% of the bulk crystal's phonon modes are imaginary, down to 125i cm⁻¹, so it may distort, though this slab didn't. By that functional's static energies this ending would take up more N wherever the film is stable, so a lone fragment here binds to a face that would probably be partly covered. Vibrations are taken on a rigid slab, so by the reduced mass the stretch of a bond to one of its N, other than H's, can be a quarter or more too low. The film is taken to be this form of the crystal, though it may grow in another, or be amorphous.", "method": "Plane-wave PAW DFT in our DFT code. rev-vdW-DF2 made the structures and vibrations, from starts that learned potentials proposed, and r²SCAN+rVV10, optB88-vdW and RPBE are single points on those structures. optB88-vdW is close kin to rev-vdW-DF2, so their agreement shows little, and RPBE has no dispersion, so it binds large fragments too weakly. A star marks what is adsorbed. Each fragment is alone in its cell on a clean face, where a film that grows is crowded and rough. Energies are electronic, with no zero-point energy unless they say so. The slab is Mo72N36, with its lowest 72 atoms held, in a cell of 1.08 nm² by 27.5 Å, with a dipole correction. Its k-mesh is 2×2 shifted for structures and 3×3 shifted for energies, which are extrapolated from a Gaussian smearing of 0.2 eV. Each energy had a search for lower electronic states. rev-vdW-DF2's also tested for a magnet, and the other methods have spin only where it found one. Wavenumbers are with the slab held still, so by the reduced mass the stretch of a bond to one of its atoms is too low, by up to about half where that atom is much the lighter. Reactants and products are each at their lowest found, and apart, from runs that aren't among those timed here. Atoms count as bonded within 1.22 times the sum of their covalent radii plus 0.1 Å, and hollows of different stacking aren't told apart.", "search": "The learned potential PET-MAD began 18 scans and 40 guesses with the bonds half made, and refined the lowest, which it also tried at 24 other places. Another learned potential climbed from 32 copies of the lowest tops. DFT tried 4 of the lowest paths, and a lower one may exist. Moves between sites and conformers are taken to be faster than the step. One calculator jumped between all these structures, which is the likely cause of any warning on its trajectory's energy.", "known_errors": ["Against 15 barriers of small molecules on Ru, Rh, Ir and NiAl, derived from measurements (three are those of functionals that match molecular beams, one of them RPBE), the mean absolute error was 0.41 eV (46% of the mean size) in rev-vdW-DF2, 0.50 (55%) in r²SCAN+rVV10, 0.35 (39%) in optB88-vdW and 0.16 (18%) in RPBE. On average rev-vdW-DF2 put the 7 from the gas 0.56 eV (77%) too low, the 5 splittings on the surface 0.29 eV (31%) too low and the 3 recombinations 0.28 eV (22%) too high. In rev-vdW-DF2, 29 differences between them of over 0.2 eV (0.87 on average) were 58% off, and 86% had the right sign. So rev-vdW-DF2 missed our pass mark (0.2 eV and 25%, with differences under 50% off and 85% right in sign). RPBE met it. Trends between faces are barely tested. No measured case had a halogen, a precursor or a large ligand, or was on Mo or a silicide.", "In all 26 whole reactions that were checked against tabulated enthalpies (of metal halides, carbonyls and RuO₄), all four methods put the way from the gaseous precursor to the film too far uphill, by a mean 1.6 to 1.9 eV a molecule (47% to 57% of the mean size). Their spread doesn't show this error, and how it's shared among the steps is unknown.", "A random 162 steps were searched again on PET-MAD alone, about three times as hard and from another seed. In rev-vdW-DF2 its top was over 0.1 eV lower (about 14% of a typical barrier) in 24, and that much higher in 11. Only 10 of the lower ones were converged saddles that lead to the products, and those were at most 0.5 eV lower.", "As a test of the program alone, VASP made r²SCAN+rVV10 single points on the same structures for 1099 steps of smaller fragments without spin. Its barriers differed from our DFT code's by a mean 0.004 eV (0.6% of their mean size), and by at most 0.03."], "outcome": "The top is a saddle that was converged on DFT's forces, with a negative curvature along its mode. DFT relaxations from its two sides gave the structures before and after it. Those could stop at 0.05 eV/Å, so either may be a shelf and no true minimum.", "top_above_the_reactants_eV": {"rev-vdW-DF2": 0.08, "r²SCAN+rVV10": 0.06, "optB88-vdW": 0.06, "RPBE": 0.06, "range": "0.02 eV, of values near zero (0.02 eV without RPBE)"}, "reaction_energy_eV": {"rev-vdW-DF2": -0.94, "r²SCAN+rVV10": -0.95, "optB88-vdW": -0.93, "RPBE": -0.72, "range": "0.23 eV, 26% of their mean size (0.02 eV without RPBE)", "signs": "agree"}, "rates": {"about": "By transition-state theory, at kT/h over the highest in free energy of the top and the two sides, with no tunnelling, diffusion or count of equivalent paths. Where two fragments meet, a constant is per site, and is to be multiplied by both coverages. The adsorbate's atoms vibrate harmonically on a rigid slab, with imaginary modes and those under 50 cm⁻¹ raised to that, which understates the entropy of what is loosely bound.", "°C": [200, 300, 400], "forward": {"rev-vdW-DF2_zero_point_change_to_the_top_eV": -0.01, "rev-vdW-DF2_prefactor_over_the_top_at_300_°C_per_s": "5.0e+12", "log10_rate_constant_per_s": {"rev-vdW-DF2": [11.9, 12.1, 12.2], "r²SCAN+rVV10": [12.1, 12.2, 12.3], "optB88-vdW": [12.1, 12.2, 12.3], "RPBE": [12.1, 12.3, 12.3], "range": [0.2, 0.2, 0.1], "range_without_RPBE": [0.2, 0.1, 0.1]}}, "backward": {"rev-vdW-DF2_zero_point_change_to_the_top_eV": 0.02, "rev-vdW-DF2_prefactor_over_the_top_at_300_°C_per_s": "3.7e+12", "log10_rate_constant_per_s": {"rev-vdW-DF2": [1.6, 3.5, 4.8], "r²SCAN+rVV10": [1.7, 3.6, 4.9], "optB88-vdW": [1.9, 3.7, 5.0], "RPBE": [4.2, 5.6, 6.6], "range": [2.6, 2.1, 1.8], "range_without_RPBE": [0.3, 0.2, 0.2]}}}, "in_rev-vdW-DF2": {"apart": {"MoO(NH)Cl3*": "Mo to 4 Mo; Cl to 1 Mo (×2); N to 1 Mo; O to 1 Mo", "MoO(NH)Cl2*": "Mo to 4 Mo; Cl to 1 Mo (×2); N to 1 Mo; O to 1 Mo", "Cl*": "Cl to 2 Mo"}, "along_the_path": {"before": {"eV_against_the_top_on_the_structures_mesh": -0.09, "parting_Mo1–Cl2_Å": 2.62, "bonded": "Mo to 4 Mo; Cl to 1 Mo (×2); N to 1 Mo; O to 1 Mo"}, "top": {"eV_against_the_top_on_the_structures_mesh": 0.0, "parting_Mo1–Cl2_Å": 3.12, "bonded": "Mo to 4 Mo; Cl to 1 Mo (×2); N to 1 Mo; O to 1 Mo"}, "after": {"eV_against_the_top_on_the_structures_mesh": -0.24, "parting_Mo1–Cl2_Å": 3.9, "bonded": "Mo to 4 Mo; Cl to 2 Mo; Cl to 1 Mo; N to 1 Mo; O to 1 Mo"}}, "at_the_top": {"bonds_to_the_slab_Å": {"Mo1–Mo(s)": [2.77, 2.88, 2.98, 3.15], "Cl2–Mo(s)": [2.42], "Cl4–Mo(s)": [2.44], "N5–Mo(s)": [1.95], "O7–Mo(s)": [2.02]}, "own_bonds_Å": {"Mo1–Cl3": 2.36, "Mo1–Cl4": 2.5, "Mo1–N5": 1.93, "N5–H6": 1.02, "Mo1–O7": 1.8}, "bader_charge_e": -1.69, "bader_charges_e": {"Mo1": 1.6, "Cl2": -0.58, "Cl3": -0.52, "Cl4": -0.56, "N5": -1.13, "H6": 0.39, "O7": -0.9}, "work_function_eV": {"clean": 4.15, "with_it": 5.37}, "d_band_centre_of_the_bonded_atoms_when_clean_eV": -0.3, "largest_move_of_a_slab_atom_Å": 0.22, "wavenumbers_cm-1": "71i 70 75 94 108 131 147 161 211 232 264 280 313 343 437 530 552 682 708 844 3387", "structure_Å": "Mo1 0.00 0.00 1.87; Cl2 2.14 2.26 1.95; Cl3 0.12 0.38 4.19; Cl4 1.95 -1.53 2.22; N5 -1.16 1.54 1.83; H6 -1.48 2.09 2.64; O7 -1.21 -1.33 1.74; Mo(s) -1.29 -1.42 -0.28; Mo(s) 1.67 1.54 -0.31; Mo(s) -1.27 1.48 -0.11; Mo(s) 1.64 -1.39 -0.20"}}, "run_times": ["a search for a fragment's poses with the learned potential PET-MAD (115 atoms): 1,369 s on 16 vCPUs (AMD EPYC).", "a search for a step's saddles with the learned potential PET-MAD (115 atoms): 1,756 s on 16 vCPUs (Intel Xeon).", "rev-vdW-DF2 search for a saddle and its ends in our DFT code, with the learned potential PET-MAD choosing the steps, 2 runs (115 atoms): 612 to 1,402 s each on 16 vCPUs (AMD EPYC, Intel Xeon).", "rev-vdW-DF2 relaxation of a slab in our DFT code (108 atoms): 56 s on 16 vCPUs (AMD EPYC).", "rev-vdW-DF2 single point on a slab in our DFT code, with a search for lower electronic states, 3 runs (108 to 115 atoms): 31 to 1,487 s each on 16 vCPUs (AMD EPYC, Intel Xeon).", "r²SCAN+rVV10 single point on a slab in our DFT code, with a search for lower electronic states, 2 runs (108 to 115 atoms): 227 to 244 s each on 16 vCPUs (AMD EPYC).", "optB88-vdW single point on a slab in our DFT code, with a search for lower electronic states, 2 runs (108 to 115 atoms): 95 to 158 s each on 16 vCPUs (Intel Xeon).", "RPBE single point on a slab in our DFT code, with a search for lower electronic states, 2 runs (108 to 115 atoms): 60 to 122 s each on 16 vCPUs (AMD EPYC, Intel Xeon).", "searches for saddles and their ends with a learned potential, and not DFT (115 atoms): 36 s on one shared H100.", "rev-vdW-DF2 force constants of an adsorbate by finite differences in our DFT code, 2 runs (115 atoms): 847 to 1,172 s each on 16 vCPUs (Intel Xeon)."]}